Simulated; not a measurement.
{"property": "core-level binding energies and their shifts (XPS)", "surface": "bare monoclinic ZrO₂(-111)", "species": "What this step leaves on the surface.", "step": "Further dissociation, on bare monoclinic ZrO₂(-111): first WF₆ dissociates at its bond to F; and in this step the fragment gives F to the face", "equation": "WF₅* → WF₄* + F*", "notation": "A star marks what is bound to the surface.", "molecules": ["WF₆, tungsten hexafluoride"], "structure_from": "r²SCAN+rVV10 in our DFT code relaxed it, after a search with a learned potential. In that functional the step's energy is -0.76 eV, where a negative one is downhill. That doesn't show that the step occurs, and the product may have lower forms.", "series": ["Core levels after a step on several surfaces: first WF₆ dissociates at its bond to F; and in this step the fragment gives F to the face, changing the surface", "Core levels after a step on bare monoclinic ZrO₂(-111): WF₆ loses one F after another, the first as it arrives from the gas, changing the number of ligands already lost"], "slab": "The slab was cut from the bulk crystal, with 3 trilayers, of which the lowest is held. Its back is bare and relaxed. Here its cell has 72 O, 36 Zr, W and 6 F in all, on 1.33 nm², which makes 0.75 of the added species per nm².", "definition": "A binding energy is the energy that takes one electron out of that atom's core shell, with the other electrons relaxed and the nuclei held, as in the main line of an X-ray photoelectron spectrum (XPS). It counts from the clean face's vacuum level, with the substrate's own lines held where they are on the clean face, as spectra are aligned in practice. A measured spectrum counts from the sample's Fermi level, and so lies several eV lower, so it's the distances between the lines here, the substrate's included, that compare with one. A shift is this line less the other, so that a positive one is a higher binding energy. Its initial-state part is the change in the depth of the shell's Kohn–Sham level without a hole, and its final-state part is the rest, which is negative where the hole is better screened. Satellites, multiplets and vibrations are left out.", "method": "Plane-wave PAW DFT in VASP 6.6.1, in r²SCAN, HSE06 and PBEsol, all on that one structure, with a cutoff of 450 eV, real-space projectors, Gaussian smearing of 0.05 eV, the Γ point, and the Coulomb kernel cut off across the vacuum. The PAW files are O, Zr_sv, W_sv_GW and F. Each energy is the difference of two self-consistent total energies, with and without the hole (ΔSCF). The hole is spherical and has no spin, and the rest of the core is frozen. The runs have no spin. The electron leaves the slab. Our own classical correction turns the thin slab, with a hole in every cell, into a thick solid with one hole. It treats the hole as a charge in a layered dielectric (after Komsa and Pasquarello, Phys. Rev. Lett. 110, 095505, 2013), whose permittivity is the slab's own answer to a field in r²SCAN. With a hole the bands' fillings are held, with few or no empty bands, so VASP's warnings of too few bands and of their order are expected. The energy is minimised until a step gains under 3 meV, or for at most 16 steps (twice, if those still gain over 30), in PBEsol from the ground state's orbitals, and then in each other functional from the last one's. That aims at the state which grows out of the ground state, though where the hole pulls an empty level down, electrons can drift into it. Charges are Bader's, from critic2, and count the hole's own. They're only a rough guide to a shift, since a hole makes its atom's basin swell, and the border between two atoms of one element moves easily. So a species' gain of Bader electrons overstates what the hole draws from the slab, most of all where its atom is bonded to the surface. A bond here is a distance within about 0.4 Å of the sum of two covalent radii.", "scale": "The calculation gives only differences, so each functional is made to match one measured line of each element, which no shift depends on: W 4f7/2 at 31.4 eV from the Fermi level in tungsten (as given by the X-Ray Data Booklet), with HSE06 made to match r²SCAN on a smaller cell of it; F 1s at 694.31 eV in HF gas (as given by Beach, 1985); O 1s at 539.9 eV in H2O gas (as given by Ozaki et al., 2016); Zr 3d5/2 at 178.8 eV from the Fermi level in zirconium (as given by the X-Ray Data Booklet), with HSE06 made to match r²SCAN on ZrCl4 gas instead. ", "known_errors": "Our lab check was on OH, water and small molecules on oxides, half of them on TiO₂. r²SCAN missed 14 measured shifts between two lines of one element in one sample by 0.30 eV on average, or 11% of their mean size (HSE06 by 0.31 eV and PBEsol by 0.29 eV), and by 1.1 at most, and had the right sign in 14 of the 14 of 0.2 eV or more. It missed 4 distances between lines of unlike elements by 0.34 eV on average, or 0.16% (HSE06 by 0.26 eV and PBEsol by 0.53 eV), and by 0.5 at most. That met our own marks. It had no case like this one, with such a species on this sort of substrate, so these values' errors may be larger. A transition metal's own line in a compound is less sure: r²SCAN missed 6 measured shifts of Ti, Cr, Fe and Co between gases by 0.45 eV on average, or 18% (HSE06 by 0.30 eV). The scale of W and Zr is set in a metallic crystal, and carries over to other materials less well. On such scales r²SCAN's binding energies of gases were off from measurements by -0.1 to +0.1 eV for Sn, -1.2 to -0.3 eV for Ti, -1.1 to -0.3 eV for Cr, +0.3 to +0.4 eV for Fe and +0.2 to +0.9 eV for Co (at most 0.3%), and no other element was tested. A distance between such a line and another element's has that error too, and shifts between like compounds should be surer. On the molecules by which we chose the PAW files, r²SCAN's shifts differed on average from those of all-electron PySCF, whose whole core relaxes, by 0.07 eV for W (1%; 4 molecules; 0.03 eV in the final-state part alone), 0.03 eV for F (3%; 8 molecules; 0.01 eV in the final-state part alone), 0.03 eV for O (2%; 8 molecules; 0.05 eV in the final-state part alone) and 0.05 eV for Zr (2%; 4 molecules; 0.05 eV in the final-state part alone). In tests on a few insulators and semiconductors, a line moved by 0.03 eV on average and 0.16 at most with the holes twice as far apart, at the same coverage (21 holes, in PBEsol); by 0.03 eV on average and 0.10 at most with a thicker slab (9 holes, in PBEsol); by 0.01 eV on average and 0.08 at most with a finer k-mesh (15 holes, in PBEsol); by 0.03 eV on average and 0.13 at most with a cutoff of 600 eV and exact projectors (9 holes, in r²SCAN). Between our thin slabs of one compound, the distance of the substrate's own lines from each other varies by up to about 0.4 eV (0.7 in SrTiO₃). No shift of a surface species from a free molecule was checked against measurements, and such a one also has the error of the face's vacuum level. The lines are for this coverage, and include the field of the species in the other cells. In three PBEsol tests outside metals, a quarter of the coverage moved a line by 0.14 to 0.37 eV, or 14 to 27% of the species' change to the vacuum level. A line also depends on its structure: bonds 0.02 Å shorter moved one molecule's Hf 4f by 0.22 eV.", "doubts_on_the_structure": ["Each line's atom is described by its bonds in the structure that was used."], "not_calculated": "The lines of 3 further sorts of atom in or beside the species.", "substrate": {"about": "Its own lines are of a hole on one atom near the clean slab's middle, which is only 4 Å under its outermost atoms, moved by their initial-state shifts to the mean of that element's atoms there.", "binding_energy_eV": {"Zr 3d5/2": {"r²SCAN": 186.73, "HSE06": 186.76, "PBEsol": 186.43}, "O 1s": {"r²SCAN": 535.15, "HSE06": 535.18, "PBEsol": 535.34}}, "standard_deviation_of_those_atoms'_levels_in_r²SCAN_eV": {"Zr": 0.09, "O": 0.29}, "electronic_permittivity_in_the_slab's_middle_in_r²SCAN": 4.9, "change_of_the_vacuum_level_from_the_clean_face's_in_r²SCAN_eV": 0.85}, "lines": [{"line": "W 4f7/2", "atom": "W1", "which_is": "W in F4W, bonded to 4 F, and to 2 O of the surface", "atoms_like_it_with_itself": 1, "bond_lengths_ang": {"F": [1.84, 1.85, 1.99, 2.18], "surface O": [1.68, 1.9]}, "height_over_the_clean_face's_outermost_heavy_atom_ang": 1.7, "doubt": "Its energy was slow to settle, probably as electrons drifted into a level that the hole pulls down. So every functional's value may include some or all of that transfer, and a measured line may be split, or lie higher. ", "binding_energy_eV": {"r²SCAN": 41.57, "HSE06": 42.02, "PBEsol": 41.06}, "shifts": [{"from": "free WF6's W bonded to 6 F", "eV": {"r²SCAN": -4.3, "HSE06": -4.42, "PBEsol": -4.12}, "initial-state_part_in_r²SCAN_eV": -2.58, "final-state_part_in_r²SCAN_eV": -1.72}], "in_r²SCAN": {"bader_charge_without_and_with_the_hole_e": [3.15, 3.03], "species'_gain_of_bader_electrons_with_the_hole": 0.74, "correction_for_the_hole's_images_already_included_eV": 2.52}}, {"line": "F 1s", "atom": "F2", "which_is": "F, bonded to 2 Zr of the surface", "atoms_like_it_with_itself": 1, "bond_lengths_ang": {"surface Zr": [2.12, 2.16]}, "height_over_the_clean_face's_outermost_heavy_atom_ang": 0.0, "binding_energy_eV": {"r²SCAN": 690.06, "HSE06": 690.04, "PBEsol": 690.04}, "shifts": [{"from": "free WF6's F bonded to W", "eV": {"r²SCAN": -3.34, "HSE06": -3.42, "PBEsol": -3.3}, "initial-state_part_in_r²SCAN_eV": -1.98, "final-state_part_in_r²SCAN_eV": -1.36}], "in_r²SCAN": {"bader_charge_without_and_with_the_hole_e": [-0.76, -0.02], "species'_gain_of_bader_electrons_with_the_hole": 0.19, "correction_for_the_hole's_images_already_included_eV": 2.28}}, {"line": "F 1s", "atom": "F3", "which_is": "F, bonded to Zr of the surface", "atoms_like_it_with_itself": 1, "bond_lengths_ang": {"surface Zr": [1.94]}, "height_over_the_clean_face's_outermost_heavy_atom_ang": 0.6, "binding_energy_eV": {"r²SCAN": 688.74, "HSE06": 688.66, "PBEsol": 688.77}, "shifts": [{"from": "free WF6's F bonded to W", "eV": {"r²SCAN": -4.66, "HSE06": -4.8, "PBEsol": -4.57}, "initial-state_part_in_r²SCAN_eV": -3.21, "final-state_part_in_r²SCAN_eV": -1.45}], "in_r²SCAN": {"bader_charge_without_and_with_the_hole_e": [-0.72, 0.01], "species'_gain_of_bader_electrons_with_the_hole": 0.2, "correction_for_the_hole's_images_already_included_eV": 2.34}}, {"line": "F 1s", "atom": "F4", "which_is": "F in F4W, bonded to W, and to Zr of the surface", "atoms_like_it_with_itself": 1, "bond_lengths_ang": {"W": [2.18], "surface Zr": [2.1]}, "height_over_the_clean_face's_outermost_heavy_atom_ang": 1.0, "binding_energy_eV": {"r²SCAN": 689.78, "HSE06": 689.77, "PBEsol": 689.77}, "shifts": [{"from": "free WF6's F bonded to W", "eV": {"r²SCAN": -3.62, "HSE06": -3.68, "PBEsol": -3.57}, "initial-state_part_in_r²SCAN_eV": -2.39, "final-state_part_in_r²SCAN_eV": -1.23}], "in_r²SCAN": {"bader_charge_without_and_with_the_hole_e": [-0.75, -0.01], "species'_gain_of_bader_electrons_with_the_hole": 0.31, "correction_for_the_hole's_images_already_included_eV": 2.45}}, {"line": "F 1s", "atom": "F5", "which_is": "F in F4W, bonded to W, and to Zr of the surface", "atoms_like_it_with_itself": 1, "bond_lengths_ang": {"W": [1.99], "surface Zr": [2.26]}, "height_over_the_clean_face's_outermost_heavy_atom_ang": 1.4, "binding_energy_eV": {"r²SCAN": 690.74, "HSE06": 690.75, "PBEsol": 690.71}, "shifts": [{"from": "free WF6's F bonded to W", "eV": {"r²SCAN": -2.65, "HSE06": -2.71, "PBEsol": -2.63}, "initial-state_part_in_r²SCAN_eV": -1.49, "final-state_part_in_r²SCAN_eV": -1.16}], "in_r²SCAN": {"bader_charge_without_and_with_the_hole_e": [-0.72, 0.0], "species'_gain_of_bader_electrons_with_the_hole": 0.29, "correction_for_the_hole's_images_already_included_eV": 2.52}}, {"line": "F 1s", "atom": "F6", "which_is": "F in F4W, bonded to W", "atoms_like_it_with_itself": 2, "bond_lengths_ang": {"W": [1.84]}, "height_over_the_clean_face's_outermost_heavy_atom_ang": 3.3, "binding_energy_eV": {"r²SCAN": 690.64, "HSE06": 690.67, "PBEsol": 690.64}, "shifts": [{"from": "free WF6's F bonded to W", "eV": {"r²SCAN": -2.76, "HSE06": -2.79, "PBEsol": -2.7}, "initial-state_part_in_r²SCAN_eV": -1.53, "final-state_part_in_r²SCAN_eV": -1.23}], "in_r²SCAN": {"bader_charge_without_and_with_the_hole_e": [-0.59, 0.07], "species'_gain_of_bader_electrons_with_the_hole": 0.4, "range_of_the_like_atoms'_initial-state_shifts_from_this_one_eV": [0.0, 0.16], "correction_for_the_hole's_images_already_included_eV": 2.77}}, {"line": "O 1s", "atom": "O7", "which_is": "surface O bonded to W of the species", "atoms_like_it_with_itself": 1, "bond_lengths_ang": {"species W": [1.68]}, "height_over_the_clean_face's_outermost_heavy_atom_ang": 2.3, "binding_energy_eV": {"r²SCAN": 536.62, "HSE06": 536.77, "PBEsol": 536.64}, "shifts": [{"from": "the substrate's own line", "eV": {"r²SCAN": 1.47, "HSE06": 1.59, "PBEsol": 1.3}, "initial-state_part_in_r²SCAN_eV": 1.03, "final-state_part_in_r²SCAN_eV": 0.44}], "in_r²SCAN": {"bader_charge_without_and_with_the_hole_e": [-0.75, -0.47], "correction_for_the_hole's_images_already_included_eV": 2.58}}, {"line": "Zr 3d5/2", "atom": "Zr8", "which_is": "surface Zr bonded to 6 O, and to F of the species", "atoms_like_it_with_itself": 3, "bond_lengths_ang": {"O": [2.0, 2.14, 2.15, 2.16, 2.17, 2.23], "species F": [2.16]}, "height_over_the_clean_face's_outermost_heavy_atom_ang": -1.6, "binding_energy_eV": {"r²SCAN": 187.04, "HSE06": 187.1, "PBEsol": 186.71}, "shifts": [{"from": "the substrate's own line", "eV": {"r²SCAN": 0.31, "HSE06": 0.34, "PBEsol": 0.28}, "initial-state_part_in_r²SCAN_eV": 0.18, "final-state_part_in_r²SCAN_eV": 0.13}], "in_r²SCAN": {"bader_charge_without_and_with_the_hole_e": [2.67, 2.74], "range_of_the_like_atoms'_initial-state_shifts_from_this_one_eV": [-0.34, 0.15], "correction_for_the_hole's_images_already_included_eV": 2.16}}, {"line": "Zr 3d5/2", "atom": "Zr9", "which_is": "surface Zr bonded to 5 O, and to F of the species", "atoms_like_it_with_itself": 1, "bond_lengths_ang": {"O": [1.92, 2.04, 2.13, 2.15, 2.39], "species F": [2.26]}, "height_over_the_clean_face's_outermost_heavy_atom_ang": -0.7, "binding_energy_eV": {"r²SCAN": 186.73, "HSE06": 186.77, "PBEsol": 186.42}, "shifts": [{"from": "the substrate's own line", "eV": {"r²SCAN": 0.0, "HSE06": 0.01, "PBEsol": 0.0}, "initial-state_part_in_r²SCAN_eV": -0.23, "final-state_part_in_r²SCAN_eV": 0.23}], "in_r²SCAN": {"bader_charge_without_and_with_the_hole_e": [2.65, 2.73], "correction_for_the_hole's_images_already_included_eV": 2.2}}, {"line": "Zr 3d5/2", "atom": "Zr10", "which_is": "surface Zr bonded to 5 O, and to F of the species", "atoms_like_it_with_itself": 1, "bond_lengths_ang": {"O": [2.0, 2.11, 2.14, 2.15, 2.2], "species F": [2.12]}, "height_over_the_clean_face's_outermost_heavy_atom_ang": -1.0, "binding_energy_eV": {"r²SCAN": 187.19, "HSE06": 187.28, "PBEsol": 186.87}, "shifts": [{"from": "the substrate's own line", "eV": {"r²SCAN": 0.46, "HSE06": 0.52, "PBEsol": 0.44}, "initial-state_part_in_r²SCAN_eV": 0.33, "final-state_part_in_r²SCAN_eV": 0.13}], "in_r²SCAN": {"bader_charge_without_and_with_the_hole_e": [2.67, 2.71], "correction_for_the_hole's_images_already_included_eV": 2.16}}, {"line": "O 1s", "atom": "O11", "which_is": "surface O bonded to 2 Zr, and to W of the species", "atoms_like_it_with_itself": 1, "bond_lengths_ang": {"Zr": [2.15, 2.31], "species W": [1.9]}, "height_over_the_clean_face's_outermost_heavy_atom_ang": -0.1, "binding_energy_eV": {"r²SCAN": 536.36, "HSE06": 536.43, "PBEsol": 536.46}, "shifts": [{"from": "the substrate's own line", "eV": {"r²SCAN": 1.21, "HSE06": 1.25, "PBEsol": 1.12}, "initial-state_part_in_r²SCAN_eV": 0.85, "final-state_part_in_r²SCAN_eV": 0.36}], "in_r²SCAN": {"bader_charge_without_and_with_the_hole_e": [-1.25, -0.78], "correction_for_the_hole's_images_already_included_eV": 2.4}}], "agreement_of_the_functionals": {"shifts_whose_sign_they_agree_on": 10, "shifts_whose_sign_they_disagree_on": 0, "other_shifts_within_0.1_eV_of_zero_in_one_or_more": 1, "their_mean_span": "0.13 eV, or 6% of the shifts' mean size"}, "clean_face's_top_atoms'_binding_energies_in_r²SCAN_eV": ["O bonded to 2 Zr, 0.0 Å deep: 534.21", "Zr bonded to 6 O, 1.4 Å deep: 186.75", "O bonded to 3 Zr, 0.4 Å deep: 534.88", "Zr bonded to 7 O, 1.4 Å deep: 186.50", "O bonded to 4 Zr, 2.1 Å deep: 535.05", "O bonded to 3 Zr, 0.9 Å deep: 534.73", "O bonded to 3 Zr, 2.5 Å deep: 534.99"], "structure": {"about": "In Å, with z along the outward normal. The atoms with lines are numbered, and the rest of the species and the slab's nearest atoms follow.", "cell_ang": [[11.97, 0.0, 0.0], [-4.981, 11.115, 0.0], [0.0, 0.0, 23.0]], "atoms": ["W1 0.00 0.00 0.00", "F2 -2.88 0.56 -1.73", "F3 -1.61 -2.92 -1.18", "F4 1.70 1.14 -0.74", "F5 1.07 -1.63 -0.38", "F6 1.01 0.07 1.54", "O7 -1.39 -0.78 0.53", "Zr8 -1.71 -0.25 -3.36", "Zr9 1.45 -2.38 -2.48", "Zr10 -4.48 1.54 -2.72", "O11 -0.15 -0.07 -1.90", "F -0.66 1.73 0.11", "O 3.04 -3.15 -1.74", "Zr -1.73 -3.62 -2.99", "O -3.39 0.81 -4.24", "O -3.02 -1.76 -3.18", "O 2.30 -3.03 -4.22", "Zr 1.41 1.38 -2.81", "O -6.21 1.60 -3.92", "O 0.34 -4.20 -2.42", "O -1.38 -0.16 -5.47", "O -3.02 3.11 -2.64", "O 2.50 -0.52 -2.75", "O -5.49 3.38 -2.23", "O -0.51 -2.00 -3.79", "O -5.59 -0.30 -2.30", "O -0.66 1.69 -3.68", "O -3.71 -4.15 -2.76", "O 0.79 3.39 -2.35", "O 3.40 1.86 -3.00", "Zr 4.02 -3.97 -3.27", "Zr -0.84 -2.17 -6.03", "Zr -4.23 4.94 -2.91", "Zr -3.43 0.27 -6.29", "Zr -7.51 0.01 -3.19", "Zr -0.31 1.81 -5.79"]}, "run_times": ["the ground state of a slab in VASP, in PBEsol and then r²SCAN and then HSE06, with its answer to a field (115 atoms): 6,647 s on 16 vCPUs (AMD EPYC).", "a core hole of a slab in VASP, in PBEsol and then r²SCAN and then HSE06, 11 runs (115 atoms): 1,675 to 2,557 s each on 16 vCPUs (AMD EPYC, Intel Xeon)."]}